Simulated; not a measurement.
{"formula": "WNi4Ir", "space_group": "F-43m", "property": "Bader charges", "method": {"name": "r²SCAN, with Bader's analysis of the density", "program": "our DFT code", "known_error": "In our tests on over 100 crystals, our DFT code's and VASP's mean charges of an element differed by 0.01 e in the median, and by about 0.3 e at most, in perchlorates, where our DFT code's match a calculation with all the electrons."}, "notes": ["A Bader charge is not an oxidation state: in a salt it's usually smaller, and in an alloy it also counts how the atoms share the space.", "Our own script averages the atoms' charges, and gives any maximum of the density on a bond between two like atoms of a non-metal or metalloid to those atoms.", "Electrons between the atoms, as in an electride, count as an atom's unless the density has a maximum there.", "The values leave out spin–orbit coupling."], "caution": "The crystal's structure or ground state is in some doubt; see the notes after the results.", "values": {"mean_charges_e": {"W": 1.07, "Ni": -0.09, "Ir": -0.69}, "mean_basin_volumes_Å3": {"W": 13.6, "Ni": 9.9, "Ir": 17.0}}, "structure": {"cell": {"a": 6.542}, "sites": [["W", "4a", 0, 0, 0], ["Ni", "16e", 0.6247, 0.6247, 0.6247], ["Ir", "4c", 0.25, 0.25, 0.25]], "relaxed_in": "r²SCAN", "starting_structure": "a calculated one from the Alexandria database"}, "ground_state": {"method": "r²SCAN", "program": "our DFT code", "energy_above_hull_meV_per_atom": 62, "magnetic_order": "ferromagnetic"}, "notes_on_the_results": {"notes": ["The remaining notes are on the crystal's structure and ground state.", "DFT often gives a metal weak moments that the real one lacks, so this one's may not be real."]}, "run_times": {"this_property": ["Our DFT code, r²SCAN single point with Bader charges (6 atoms, 12×12×12 k-mesh, spin-polarised): 53 s on 4 vCPUs (AMD EPYC)."]}}